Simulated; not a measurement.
{"formula": "Hg2Ge2AsP3", "space_group": "C2", "property": "effective masses", "method": {"name": "HSE06 with spin–orbit coupling and without phonons, as the bare bands' conductivity masses, averaged over each edge's carriers at 300 K", "program": "dft"}, "notes": ["The remaining notes are on the crystal's structure and ground state.", "The ground state's two gaps alone don't show whether spin–orbit coupling has inverted the bands."], "caution": "Some of these results are doubtful; see the notes after them.", "structure": {"cell": {"a": 12.421, "b": 5.773, "c": 5.803, "beta": 117.37}, "sites": [["Hg", "4c", 0.1303, 0, 0.8684], ["Ge", "4c", 0.1263, 0.4854, 0.38], ["As", "2a", 0, 0.7164, 0], ["P", "2b", 0, 0.2701, 0.5], ["P", "4c", 0.2494, 0.2365, 0.282]], "relaxed_in": "r²SCAN", "starting_structure": "a calculated one from the Open Quantum Materials Database"}, "values": {"electron_mass_mₑ": 0.048, "electron_mass_in_the_lightest_direction_mₑ": 0.039, "electron_mass_in_the_heaviest_direction_mₑ": 0.056, "electron_density_of_states_mass_mₑ": 0.045, "effective_density_of_conduction_states_at_300_K_per_cm3": 2.4e+17, "hole_mass_mₑ": 0.21, "hole_mass_in_the_lightest_direction_mₑ": 0.11, "hole_mass_in_the_heaviest_direction_mₑ": 0.46, "hole_density_of_states_mass_mₑ": 0.25, "effective_density_of_valence_states_at_300_K_per_cm3": 3.1e+18}, "ground_state": {"method": "r²SCAN", "program": "dft", "energy_above_hull_meV_per_atom": 22, "magnetic_order": "none"}, "notes_on_the_results": {"notes": ["Electrons at 300 K, from the DFT code's levels in HSE06, with spin–orbit coupling. The sums are on a k-mesh of 250,560 points, which is filled where there are carriers. HSE06's levels were found at 141 distinct points, and give a gap of 0.47 eV. The electrons lie in one valley at Γ.", "Over all their valleys, the conductivity mass is 0.039 mₑ at 11° from the normal to the bc plane, 0.052 along b and 0.056 at 11° from c, with a harmonic mean of 0.048. The density-of-states mass is 0.045 mₑ, and so the complexity factor is 0.9, which is that mass over the conductivity mass's harmonic mean in all three directions, both unrounded, to the power 3/2. Among the calculated states within 0.1 eV of the edge, the next band lies at least 1.28 eV higher at the same wavevector.", "By our limits, HSE06 was made self-consistent on a thinned k-mesh here. In our tests such a mesh left light masses up to 7% off where the direct gap was under 0.8 eV.", "The least direct gap is only 0.47 eV. Light masses often go nearly as that gap, and then share HSE06's error in it. Their mean at 300 K can be well above the mass at the edge itself.", "Holes at 300 K, from the DFT code's levels in HSE06, with spin–orbit coupling. The sums are on a k-mesh of 88,128 points, which is filled where there are carriers. HSE06's levels were found at 853 distinct points, and give a gap of 0.47 eV. The holes lie in one valley at Γ.", "Over all their valleys, the conductivity mass is 0.11 mₑ at 16° from the normal to the bc plane, 0.37 along b and 0.46 at 16° from c, with a harmonic mean of 0.21. The density-of-states mass is 0.25 mₑ, and so the complexity factor is 1.3, which is that mass over the conductivity mass's harmonic mean in all three directions, both unrounded, to the power 3/2. Among the calculated states within 0.1 eV of the edge, the next band lies at least 0.14 eV lower at the same wavevector.", "The remaining notes are on the crystal's structure and ground state.", "In r²SCAN, a gap as narrow as this crystal's is often half the real one, or less."], "on_the_method": {"known_error": "We have no test on so narrow a gap, and in our tests on 15 crystals without moments and with gaps over 1 eV, HSE06's electron masses were typically 10% from the measured ones, while holes' are less sure."}}, "run_times": {"this_property": ["HSE06 single point (8 atoms, 75 k-points): 20 s on 16 vCPUs (AMD EPYC).", "HSE06 single point with band energies (8 atoms, 75 k-points, bands at 5 k-points): 35 s on 16 vCPUs (AMD EPYC).", "r²SCAN single point with band energies, 2 runs (8 atoms, 32 k-points, bands at 87 k-points): 17 s each on 4 vCPUs (AMD EPYC).", "r²SCAN+SOC single point with band energies, 4 runs (8 atoms, 32 k-points): from 26 s to 32 s (both of those: bands at 43 k-points) on 16 vCPUs (AMD EPYC), summing to 1.9 min.", "HSE06+SOC single point with band energies, 79 runs (8 atoms, 48 k-points): from 2.9 min (bands at 2 k-points) to 6.9 min (bands at 15 k-points) on 16 vCPUs, summing to 6.8 h.", "Together these used 110 vCPU-hours."]}}